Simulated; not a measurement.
{"formula": "La3Fe2Si4", "space_group": "C2/m", "property": "magnetic moments under pressure", "method": {"name": "r²SCAN, from cells of slightly less and more volume with the shape and atoms relaxed, at 0 K", "program": "dft", "known_error": "In our tests of r²SCAN on three strongly magnetic metals, the net moment's fall with pressure was within 12% of the measured one in two of them, but three times too small in YFe₂, and in 29 crystals whose d ln m/d ln V was 1 or more, another meta-GGA found no magnetic order in half, and typically differed by a factor of two in the rest."}, "notes": ["The remaining notes are on the crystal's structure and ground state.", "r²SCAN puts the magnetic metals Cr, Fe and Co too low in energy beside many of their compounds, so one that has been made can seem unstable, most of all where that element is among its competing phases.", "r²SCAN can give a metal moments that are too large, or that the real one lacks, and can choose the wrong order."], "values": {"log_moment_slope_with_log_volume": 1.18, "hydrostatic_bulk_modulus_GPa": 76.3}, "structure": {"cell": {"a": 11.708, "b": 4.122, "c": 8.369, "beta": 109.48}, "sites": [["La", "2a", 0, 0, 0], ["La", "4i", 0.3915, 0, 0.3173], ["Fe", "4i", 0.2971, 0, 0.6471], ["Si", "4i", 0.1224, 0, 0.399], ["Si", "4i", 0.2774, 0, 0.9288]], "relaxed_in": "r²SCAN", "starting_structure": "a guess, made by putting other elements into a structure that a learned potential had relaxed, and scaling its cell"}, "ground_state": {"method": "r²SCAN", "program": "dft", "energy_above_hull_meV_per_atom": 78, "magnetic_order": "antiferromagnetic"}, "notes_on_the_results": {"notes": ["With 2% less and more volume (steps of 0.02 in ln V), and the shape and atoms relaxed, in the same magnetic order, the pressure changes by +1.59 and −1.47 GPa, which is a bulk modulus of 76.3 GPa. Each 1% of volume changes a by 0.37%, b by 0.28% and c by 0.39%, and the angles too.", "The integral of the spin density's size, which is 0.66 μB per atom, changes by −2.47% when squeezed and by +2.24% when stretched, so d ln m/d ln V is 1.18."]}, "run_times": {"this_property": ["r²SCAN relaxation in a fixed cell, 7 runs (18 atoms, 240 k-points, spin-polarised): from 1.9 min (2 steps) to 3.1 min (4 steps) on 16 vCPUs (Intel Xeon), summing to 18 min."]}}